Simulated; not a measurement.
{"formula": "RbDyO2", "space_group": "R-3m", "property": "point defect", "of": {"defect": "Zr on Dy's site"}, "method": {"name": "DD-RSH-CAM supercell at one k-point, with the atoms held where r²SCAN left them after a search in PBEsol, and corrected for its size", "program": "VASP 6.6.1, with our DFT code for the band gap and the permittivities, and pydefect 0.10.1 for the correction", "known_error": "Seventeen donors' levels were 0.19 eV from measured ones on average, but the six deeper than 0.1 eV were 0.4 off and the worst 1.7."}, "notes": ["Charges from +1 to −1 were calculated, in a supercell of 48 atoms whose images lie 9.7 Å apart. There, at one mean-value k-point, away from Γ, VASP relaxed nine defect structures with PBEsol, and then, with r²SCAN, the best at each charge that the defect held. A relaxation stops, often at its first step in the second functional, once it is predicted to gain under 4 meV more in the first or 8 meV in the second, and that gain is counted. One that runs out of steps may have up to 50 meV left. The size correction (after Kumagai and Oba) uses a static permittivity of 10.0 to 17.0 by axis.", "Only the nearest neighbours are listed, so longer bonds may be left out.", "In our tests on nine oxides of Zn, Cd or main-group metals, DD-RSH-CAM's gap was always wider than the measured one, by 0.7 eV on average. So this gap may be too wide, and levels may lie nearer one edge or both than is given.", "The remaining notes are on the crystal's structure and ground state.", "Dy is calculated as trivalent, with its 4f electrons held in the core, so their moment and levels are left out. Its PAW file is pslibrary's, regenerated with an added f projector that was set by agreement with VASP.", "The gap in r²SCAN is usually too narrow, but the 4f levels that are left out, above all Pr's and Tb's, can really lie inside a wide gap, and make the real one narrower still."], "caution": "Some of these results are doubtful; see the notes after them.", "values": {"host_band_gap_eV": 6.7, "stable_charges": [1, 0], "further_charges_may_be_stable": true, "transition_levels": [{"charges": "+1/0", "above_valence_band_eV": 6.19, "below_conduction_band_eV": 0.51}]}, "structure": {"cell": {"a": 3.478, "c": 19.527}, "sites": [["Rb", "3a", 0, 0, 0], ["Dy", "3b", 0, 0, 0.5], ["O", "6c", 0, 0, 0.2253]], "relaxed_in": "r²SCAN", "starting_structure": "a measured one from the Crystallography Open Database"}, "ground_state": {"method": "r²SCAN", "program": "our DFT code", "energy_above_hull_meV_per_atom": 0, "magnetic_order_without_4f_moments": "none"}, "notes_on_the_results": {"notes": ["VASP then ran DD-RSH-CAM on two of the defect's structures and on the perfect cell, with the atoms held. Those are the states that were stable in r²SCAN or might become so, with any other spin that lay lowest in PBEsol but that neither of the two could hold, and the hybrid hasn't tested any other charge. The valence-band top is the perfect cell's highest level, moved by r²SCAN's step from its k-point to the true top, and the gap of 6.7 eV is DD-RSH-CAM's by our DFT code. The 4f electrons of Dy are held in the core, so any band edge, level or trapping that they would bring is left out. DD-RSH-CAM's share of exact exchange falls from 100% at short range to 29% at long range, which is the inverse of the crystal's electronic permittivity, and is half way between at 0.3 Å.", "As the Fermi level rises through the gap, the defect's charge goes from +1 to 0. (+1/0) lies 6.19 eV above the valence-band top and 0.51 eV below the conduction-band bottom. No negative state was found to be stable in the gap (but no starting structure put a second electron into the first one's distortion).", "Counting from the valence-band top, the study from r²SCAN's energies, in HSE06's gap of 5.1 eV, has (+1/0) at 4.54 eV. That puts (+1/0) 0.53 eV below HSE06's conduction-band bottom. That study's energy at a charge of 0 isn't plain r²SCAN's, whose self-interaction tends to spread a carrier. The trapped electron's energy is taken from its orbital, as calculated in the same structure without that carrier.", "At a charge of +1, it has 6 O at 2.16 Å, where Dy had 6 O at 2.31 Å. At a charge of 0, with one unpaired electron and 75% of the atoms' spin on one Zr, it has 6 O at 2.22 to 2.26 Å, where Dy had 6 O at 2.31 Å.", "With self-interaction taken out, the study in r²SCAN traps an electron 0.53 eV from the conduction-band bottom, at a charge of 0. Methods can differ by half an eV or more on such a carrier, even on one structure.", "Where Zr has a partly filled d or f shell, its levels are less sure, since its structures and spins come from semilocal functionals, and a hybrid too can misplace such a shell. At a charge of −1 the extra electrons spread widely from each of the search's usual starting structures that settled in PBEsol, whose conduction band lies too low. So three distorted starting structures were relaxed again at a k-point where that band lies 0.30 eV higher. None gave a settled structure with those electrons localised in the gap. A DX centre isn't ruled out.", "Another form of this crystal is 2 meV per atom lower, so this one may be unstable to a distortion that this supercell can't hold."]}, "run_times": {"this_property": ["Our DFT code, r²SCAN DFPT permittivity and Born charges with their ground state (4 atoms, 196 k-points, 256-point k-mesh for the field's response in a reduced basis, 672-point k-mesh for the sum of the electric susceptibility): 94 s on 4 vCPUs (AMD EPYC).", "Our DFT code, RPA@r²SCAN dielectric matrix at one q-point with its ground state (4 atoms, 16 k-points, 612 empty bands, 150 eV screening cutoff): 4 s on 4 vCPUs (Intel Xeon).", "Our DFT code, DD-RSH-CAM single point (4 atoms, 81 k-points): 8 s on 16 vCPUs (Intel Xeon).", "Our DFT code, DD-RSH-CAM's screened stand-in single point with band energies (4 atoms, 81 k-points, bands at 2 k-points): 13 s on 16 vCPUs (AMD EPYC).", "Our DFT code, r²SCAN single point (4 atoms, 196 k-points): 5 s on 4 vCPUs (AMD EPYC).", "Our DFT code, HSE06 single point with band energies (4 atoms, 81 k-points, bands at 2 k-points): 19 s on 16 vCPUs (AMD EPYC).", "Our DFT code, r²SCAN single point with band energies (4 atoms, 432 k-points, bands at 4 k-points): 7 s on 4 vCPUs (AMD EPYC).", "Our DFT code, r²SCAN DFPT Γ-point phonons, permittivity and Born charges with their ground state (4 atoms, 196 k-points, 256-point k-mesh for the field's response in a reduced basis, 672-point k-mesh for the sum of the electric susceptibility): 99 s on 4 vCPUs (Intel Xeon 6975P-C).", "pydefect, finite-size charge corrections, 13 runs: 2 to 4 s each on 4 vCPUs, summing to 35 s.", "Its runs, timed or not, include those on the perfect crystal, and the semilocal search for the defect's structures."]}}